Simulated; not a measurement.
{"formula": "K3Cu2HP4O14", "space_group": "P-1", "property": "orbital make-up of the electronic states", "method": {"name": "r²SCAN+U (U = 3 eV on Cu), with Löwdin's projections of the states", "program": "our DFT code", "known_error": "In our tests on eleven compounds of Cr to Ni, VASP's U, which acts on other orbitals than our DFT code's, gave the d states 1 to 9 points more of the valence edge, in one made the lowest empty state another band's, and moved the d states' centre up by up to 0.4 eV and the anion's p down by up to 0.6 in the five where those were compared, while another choice of orbitals often changes a share by 10 to 60% of itself."}, "notes": ["Our DFT code projects the states on free atoms' orbitals, made orthogonal by Löwdin's method, and our own script averages over energy, so counts and shares are approximate.", "A shell's centre is the mean energy of the middle 80% of its filled states, over all its element's atoms, and its marks are the means around their 10% and 90% points. Its count includes its share of the bonds, so a formally empty shell has one too.", "What a shell has below the lowest energy that is counted, as in the 2s bands of N, O and F, is left out, so its count can be short.", "Energies are from the valence-band top, and states are counted down to −12 eV, or −17 for K 3p. A shell may have gaps between its marks, so its centre is a mean and needn't be a level. Weight in a distant band can pull a mark far out, and the centre too.", "The U lowers the filled states of the shell that it acts on and raises the empty ones, so these figures depend on its size.", "The shares of the highest filled and the lowest empty state are means over any states that are degenerate with them. Those within 0.3 eV can differ, since a flatter band nearby can outweigh that state.", "The rest of the states lies in shells that aren't named, such as most elements' outer s, or in no orbital, as between the atoms. Most metals' empty p shells aren't projected on, so their neighbours' counts and shares take in part of that weight.", "The remaining notes are on the crystal's structure and ground state.", "In our tests on ten oxides and oxychlorides of divalent Cu, the gap in r²SCAN with a U missed measured ones by 0.4 eV on average, and was from 1.0 too narrow to 0.4 too wide.", "r²SCAN+U can choose the wrong magnetic order, or give one to a crystal that really has none."], "caution": "The crystal's structure or ground state is in some doubt; see the notes after the results.", "values": {"filled_shells": {"K 3p": {"electrons_per_atom": 6.0, "centre_eV": -11.06, "lower_mark_eV": -11.3, "upper_mark_eV": -10.9}, "Cu 3d": {"electrons_per_atom": 9.2, "centre_eV": -2.96, "lower_mark_eV": -5.2, "upper_mark_eV": -1.0}, "H 1s": {"electrons_per_atom": 0.4, "centre_eV": -7.86, "lower_mark_eV": -9.6, "upper_mark_eV": -4.9}, "P 3p": {"electrons_per_atom": 1.1, "centre_eV": -5.2, "lower_mark_eV": -8.5, "upper_mark_eV": -2.1}, "O 2p": {"electrons_per_atom": 5.1, "centre_eV": -2.84, "lower_mark_eV": -6.7, "upper_mark_eV": -0.5}}, "shares_within_0.3_eV_of_the_valence_band_top_percent": {"O 2p": 87, "Cu 3d": 11, "the rest": 2}, "shares_within_0.3_eV_of_the_conduction_band_bottom_percent": {"Cu 3d": 71, "O 2p": 21, "P 3p": 1, "the rest": 6}, "shares_of_the_highest_filled_state_percent": {"O 2p": 80, "Cu 3d": 17, "the rest": 2}, "shares_of_the_lowest_empty_state_percent": {"Cu 3d": 72, "O 2p": 20, "P 3p": 2, "the rest": 6}}, "structure": {"cell": {"a": 5.271, "b": 5.534, "c": 12.726, "alpha": 90.58, "beta": 100.43, "gamma": 117.17}, "sites": [["K", "1a", 0, 0, 0], ["K", "2i", 0.2034, 0.8511, 0.5638], ["Cu", "2i", 0.0273, 0.7716, 0.2802], ["H", "1e", 0.5, 0.5, 0], ["P", "2i", 0.4122, 0.4661, 0.3409], ["P", "2i", 0.4391, 0.7062, 0.1482], ["O", "2i", 0.2353, 0.1162, 0.8101], ["O", "2i", 0.2543, 0.3779, 0.6231], ["O", "2i", 0.2561, 0.8397, 0.1694], ["O", "2i", 0.2692, 0.6345, 0.3733], ["O", "2i", 0.2861, 0.1834, 0.3761], ["O", "2i", 0.3445, 0.4343, 0.2106], ["O", "2i", 0.3645, 0.6023, 0.0292]], "relaxed_in": "r²SCAN+U (U = 3 eV on Cu)", "starting_structure": "a calculated one from the Materials Project"}, "ground_state": {"method": "r²SCAN+U", "program": "our DFT code", "energy_above_hull_meV_per_atom": 0, "magnetic_order": "antiferromagnetic"}, "notes_on_the_results": {"notes": ["The highest energy at which K 3p holds most of the states is −10.83 eV, and the next band begins 1.10 eV above that.", "The remaining notes are on the crystal's structure and ground state.", "The electrons with a U may settle in several states, and this is the lowest that a search found in this cell."]}, "run_times": {"this_property": ["Our DFT code, r²SCAN+U single point with density of states (48 atoms, 45 k-points, 350-point k-mesh for the density of states, spin-polarised): 8.1 min on 16 vCPUs (AMD EPYC)."]}}